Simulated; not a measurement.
{"formula": "CdCl2", "space_group": "R-3m", "property": "the optical frequencies, with the atoms that move in each", "method": {"name": "lattice dynamics at Γ, starting from the crystal as relaxed in rVV10", "program": "VASP 6.6.1", "run_in": "rVV10", "as_run": ["VASP calculated the vibrations at Γ from displacements in rVV10, for the relaxed crystal."], "in_general": "The harmonic frequencies at the zone centre of the primitive cell are calculated in the ground state's own method and magnetic order, for a metal or an insulator. They leave out the longitudinal shift, anharmonicity and the rest of the zone, so they can't show that a crystal is stable. Against 15 or more crystals' measurements, r²SCAN's and HSE06's highest frequency was typically 2 or 3% off, more if soft. Our DFT code gives the force constants, or VASP the forces on displaced atoms, from which our own scripts take them. The scripts impose the crystal's symmetry and the acoustic sum rule, and find the modes."}, "notes": ["VASP calculated the vibrations at Γ from displacements in rVV10, for the relaxed crystal."], "values": {"lowest_optical_vibration_at_Γ_in_cm⁻¹": 126, "highest_vibration_at_Γ_without_the_longitudinal_shift_in_cm⁻¹": 223}, "structure": {"cell": {"a": 3.894, "c": 17.291}, "sites": [["Cd", "3a", 0, 0, 0], ["Cl", "6c", 0, 0, 0.2491]], "relaxed_in": "rVV10", "starting_structure": "a measured one from the Crystallography Open Database"}, "notes_on_the_results": {"notes": ["Optical vibrations at Γ in cm⁻¹, each with the element that has the largest share of its kinetic energy: 126 (×2, 100% Cl), 146 (×2, 61% Cl), 195 (61% Cl), 223 (100% Cl). In a polar crystal these are the transverse frequencies.", "Each element's frequency in cm⁻¹, if one of its atoms moved in every primitive cell, all in step, with the other atoms held, as a root mean square over sites and directions: Cd 102 and Cl 148. That leaves out the forces between an atom and its own copies, the nearest 3.9 Å away, so an atom that moved alone could be far faster. The root mean square of all the frequencies at Γ, with the three acoustic ones as zero, is 134 cm⁻¹."]}, "run_times": {"this_calculation": ["VASP, rVV10 forces in one displaced cell for Γ phonons, 3 runs (3 atoms, 196 k-points): 34 to 43 s each on 16 vCPUs, summing to 1.9 min."]}}